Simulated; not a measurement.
{"series": "XPS lines: H, at the vacancy that O238 leaves in a stack of amorphous HfO₂ on amorphous InGa₃Zn₂O₈, and in stacks made from the same glass, by the channel's share of In among In and Ga", "what_changes": "the channel's share of In among In and Ga, and with it the glass's own bonds and built-in field, as it rearranged when its cations were replaced. So a change between members is partly an accident of this small cell, and needn't have the sign of the mean over a film. The atom with the hole differs too, as each member says", "about": "These values are gathered from the members' own records, and the series may have further members that aren't given here. A pair of members is compared in the methods that have both. The methods disagree on it if two put it in opposite orders, each by more than any stated margin, and it's otherwise too close to tell if one is within that margin. Signs are counted likewise. A percentage is null where the mean size is within the margin. Agreement between methods doesn't show that they're right.", "quantities": [{"quantity": "the change that the defect makes in an atom's Hf 4f binding energy, in eV, with the defect in charge +3", "methods_and_checks": [{"for": ["25%: a vacancy of O, with H (built at O238), 4.2 Å into the amorphous InGa₃Zn₂O₈ from interface 2: Hf149, 5.6 Å from the defect's centre, with bonds to six O"], "about": "XPS binding energies by ΔSCF in VASP 6.6.1, with plane waves to 420 eV and PAW potentials, in the screened hybrid HSE06, the meta-GGA r²SCAN and the GGA PBEsol, each self-consistent. A binding energy is the total energy with one core electron taken from one atom, less the ground state's, with the atoms held. The valence electrons relax about the hole. The hole is spherical and has no spin, and the other core electrons are frozen, so there are no multiplets, spin–orbit splittings, satellites or widths. The structures were relaxed beforehand in our DFT code's HSE06. The runs have the one k-point (¼, ¼, ¼). The electron leaves the cell, and the hole's periodic images are removed by this study's own solution of Komsa and Pasquarello's model, with the layers' calculated optical permittivities. That leaves a lone hole at its nearest interface, with the thick layer on each side going on for ever, and with any layer of under 8.5 Å between them as it is. No layer has free carriers. The defect has the lowest form that a search found near its site, from starts that were built by rule or proposed by learned potentials. It's named as it was built, and its bonds show what it became. Only a few of the added and near atoms have a hole. Most near ones were picked for a bond to an added atom or for the largest change of their potential in our DFT code, so they aren't typical. Each charge has the spin that a search for lower electronic states found in our DFT code, and keeps it with the hole. Of the charges that stayed at the defect, those given are up to three that HSE06 has lowest as the Fermi level crosses the upper half of the gap of amorphous InGa₃Zn₂O₈, with the one at its top, and the neutral one of a bare O vacancy. None under −4 was tried, and those over +4 only for some impurities and added protons. The defect's own images are removed by that model too, with static permittivities, and its cell is lined up with the clean stack at the far atoms. Each binding energy is calculated as a difference from the same line in a gas. A shift uses no measured value. The valence edge of amorphous InGa₃Zn₂O₈ is its bulk's, at the layer's middle in the clean stack, in each functional's own bands, and a crystal's includes spin–orbit coupling. Its distance from this cell's last filled level is our DFT code's, with r²SCAN's for PBEsol. A measurement from the Fermi level is higher by that level's height over the edge. Against measurements, this study's HSE06 values (r²SCAN's at metals) were off on average by 0.32 eV (28.4%) in 55 shifts of atoms at interfaces or defects (with the right sign in 50 of the 51 of 0.3 eV or more), 0.33 eV (12.1%) in 16 shifts between layers (with the right sign in 16 of the 16 of 0.3 eV or more) and 0.42 eV (42% of a typical shift of 1 eV) in 38 lines counted from another element's or from a metal's Fermi level. Our marks are 25% with nine right signs in ten for each of the first two groups, and 0.5 eV for the third. By those, the first misses. Without GeO₂'s values, whose miss led us to change Ge's PAW file, the first group was 0.29 eV (26.6%) off, and the first misses. 49 more measured values have no calculated one. A measured peak's assignment to a bonding is itself often inferred, and some were measured on another shell, as Ga's and Ge's 3d. As a test of the frozen core, HSE06's shifts between gas molecules were set against all-electron ΔSCF in PySCF: Hf 4f was, on average over 3 shifts, 0.29 eV (21%) too large. Each value is one atom's, in one small model, and atoms of one bonding differ by a few tenths of an eV in a glass. The core is frozen but for the hole."}, {"for": ["75%: a vacancy of O, with H (built at O238), 1.1 Å into the amorphous In₃GaZn₂O₈ from interface 2: Hf155, 4.7 Å from the defect's centre, with bonds to seven O"], "about": "XPS binding energies by ΔSCF in VASP 6.6.1, with plane waves to 420 eV and PAW potentials, in the screened hybrid HSE06, the meta-GGA r²SCAN and the GGA PBEsol, each self-consistent. A binding energy is the total energy with one core electron taken from one atom, less the ground state's, with the atoms held. The valence electrons relax about the hole. The hole is spherical and has no spin, and the other core electrons are frozen, so there are no multiplets, spin–orbit splittings, satellites or widths. The structures were relaxed beforehand in our DFT code's HSE06. The runs have the one k-point (¼, ¼, ¼). The electron leaves the cell, and the hole's periodic images are removed by this study's own solution of Komsa and Pasquarello's model, with the layers' calculated optical permittivities. That leaves a lone hole at its nearest interface, with the thick layer on each side going on for ever, and with any layer of under 8.5 Å between them as it is. No layer has free carriers. The defect has the lowest form that a search found near its site, from starts that were built by rule or proposed by learned potentials. It's named as it was built, and its bonds show what it became. Only a few of the added and near atoms have a hole. Most near ones were picked for a bond to an added atom or for the largest change of their potential in our DFT code, so they aren't typical. Each charge has the spin that a search for lower electronic states found in our DFT code, and keeps it with the hole. Of the charges that stayed at the defect, those given are up to three that HSE06 has lowest as the Fermi level crosses the upper half of the gap of amorphous In₃GaZn₂O₈, with the one at its top, and the neutral one of a bare O vacancy. None under −4 was tried, and those over +4 only for some impurities and added protons. The defect's own images are removed by that model too, with static permittivities, and its cell is lined up with the clean stack at the far atoms. Each binding energy is calculated as a difference from the same line in a gas. A shift uses no measured value. The valence edge of amorphous In₃GaZn₂O₈ is its bulk's, at the layer's middle in the clean stack, in each functional's own bands, and a crystal's includes spin–orbit coupling. Its distance from this cell's last filled level is our DFT code's, with r²SCAN's for PBEsol. A measurement from the Fermi level is higher by that level's height over the edge. Against measurements, this study's HSE06 values (r²SCAN's at metals) were off on average by 0.32 eV (28.4%) in 55 shifts of atoms at interfaces or defects (with the right sign in 50 of the 51 of 0.3 eV or more), 0.33 eV (12.1%) in 16 shifts between layers (with the right sign in 16 of the 16 of 0.3 eV or more) and 0.42 eV (42% of a typical shift of 1 eV) in 38 lines counted from another element's or from a metal's Fermi level. Our marks are 25% with nine right signs in ten for each of the first two groups, and 0.5 eV for the third. By those, the first misses. Without GeO₂'s values, whose miss led us to change Ge's PAW file, the first group was 0.29 eV (26.6%) off, and the first misses. 49 more measured values have no calculated one. A measured peak's assignment to a bonding is itself often inferred, and some were measured on another shell, as Ga's and Ge's 3d. As a test of the frozen core, HSE06's shifts between gas molecules were set against all-electron ΔSCF in PySCF: Hf 4f was, on average over 3 shifts, 0.29 eV (21%) too large. Each value is one atom's, in one small model, and atoms of one bonding differ by a few tenths of an eV in a glass. The core is frozen but for the hole."}], "members": [{"member": "25%: a vacancy of O, with H (built at O238), 4.2 Å into the amorphous InGa₃Zn₂O₈ from interface 2: Hf149, 5.6 Å from the defect's centre, with bonds to six O", "note": "With the defect in charge +3, the passivant has left the vacancy's neighbours, and bonds only to O234; H261 lies 3.7 Å from the site of O238, on which it was put; 23 bonds beyond the defect's own atoms have formed or broken, so the changes include a rearrangement of the stack.", "HSE06": 0.5}, {"member": "75%: a vacancy of O, with H (built at O238), 1.1 Å into the amorphous In₃GaZn₂O₈ from interface 2: Hf155, 4.7 Å from the defect's centre, with bonds to seven O", "note": "With the defect in charge +3, the passivant has left the vacancy's neighbours, and bonds only to O207; the vacancy has moved or spread from the site that is named; O207 lies 2.0 Å from its own site in the clean stack; H261 lies 1.8 Å from the site of O238, on which it was put; 25 bonds beyond the defect's own atoms have formed or broken, so the changes include a rearrangement of the stack."}]}, {"quantity": "the change that the defect makes in an atom's O 1s binding energy, in eV, with the defect in charge +3", "methods_and_checks": [{"for": ["25%: a vacancy of O, with H (built at O238), 4.2 Å into the amorphous InGa₃Zn₂O₈ from interface 2: O234, bonded to the added H, with bonds to two Ga and one H"], "about": "XPS binding energies by ΔSCF in VASP 6.6.1, with plane waves to 420 eV and PAW potentials, in the screened hybrid HSE06, the meta-GGA r²SCAN and the GGA PBEsol, each self-consistent. A binding energy is the total energy with one core electron taken from one atom, less the ground state's, with the atoms held. The valence electrons relax about the hole. The hole is spherical and has no spin, and the other core electrons are frozen, so there are no multiplets, spin–orbit splittings, satellites or widths. The structures were relaxed beforehand in our DFT code's HSE06. The runs have the one k-point (¼, ¼, ¼). The electron leaves the cell, and the hole's periodic images are removed by this study's own solution of Komsa and Pasquarello's model, with the layers' calculated optical permittivities. That leaves a lone hole at its nearest interface, with the thick layer on each side going on for ever, and with any layer of under 8.5 Å between them as it is. No layer has free carriers. The defect has the lowest form that a search found near its site, from starts that were built by rule or proposed by learned potentials. It's named as it was built, and its bonds show what it became. Only a few of the added and near atoms have a hole. Most near ones were picked for a bond to an added atom or for the largest change of their potential in our DFT code, so they aren't typical. Each charge has the spin that a search for lower electronic states found in our DFT code, and keeps it with the hole. Of the charges that stayed at the defect, those given are up to three that HSE06 has lowest as the Fermi level crosses the upper half of the gap of amorphous InGa₃Zn₂O₈, with the one at its top, and the neutral one of a bare O vacancy. None under −4 was tried, and those over +4 only for some impurities and added protons. The defect's own images are removed by that model too, with static permittivities, and its cell is lined up with the clean stack at the far atoms. Each binding energy is calculated as a difference from the same line in a gas, and put on an absolute scale by the measured O 1s at 539.9 eV in H₂O (as given in Huang, J. Chem. Theory Comput., 20, 7990, 2024). A shift uses no measured value. The valence edge of amorphous InGa₃Zn₂O₈ is its bulk's, at the layer's middle in the clean stack, in each functional's own bands, and a crystal's includes spin–orbit coupling. Its distance from this cell's last filled level is our DFT code's, with r²SCAN's for PBEsol. A measurement from the Fermi level is higher by that level's height over the edge. Against measurements, this study's HSE06 values (r²SCAN's at metals) were off on average by 0.32 eV (28.4%) in 55 shifts of atoms at interfaces or defects (with the right sign in 50 of the 51 of 0.3 eV or more), 0.33 eV (12.1%) in 16 shifts between layers (with the right sign in 16 of the 16 of 0.3 eV or more) and 0.42 eV (42% of a typical shift of 1 eV) in 38 lines counted from another element's or from a metal's Fermi level. Our marks are 25% with nine right signs in ten for each of the first two groups, and 0.5 eV for the third. By those, the first misses. Without GeO₂'s values, whose miss led us to change Ge's PAW file, the first group was 0.29 eV (26.6%) off, and the first misses. 49 more measured values have no calculated one. A measured peak's assignment to a bonding is itself often inferred, and some were measured on another shell, as Ga's and Ge's 3d. Of the shifts in the first two groups, O's 12 were 0.50 eV (32.1%) off. As a test of the frozen core, HSE06's shifts between gas molecules were set against all-electron ΔSCF in PySCF: O 1s was, on average over 15 shifts, 0.02 eV (1%) off. Each value is one atom's, in one small model, and atoms of one bonding differ by a few tenths of an eV in a glass. The core is frozen but for the hole."}, {"for": ["75%: a vacancy of O, with H (built at O238), 1.1 Å into the amorphous In₃GaZn₂O₈ from interface 2: O207, bonded to the added H, with bonds to one H, one Hf, one In and one Zn"], "about": "XPS binding energies by ΔSCF in VASP 6.6.1, with plane waves to 420 eV and PAW potentials, in the screened hybrid HSE06, the meta-GGA r²SCAN and the GGA PBEsol, each self-consistent. A binding energy is the total energy with one core electron taken from one atom, less the ground state's, with the atoms held. The valence electrons relax about the hole. The hole is spherical and has no spin, and the other core electrons are frozen, so there are no multiplets, spin–orbit splittings, satellites or widths. The structures were relaxed beforehand in our DFT code's HSE06. The runs have the one k-point (¼, ¼, ¼). The electron leaves the cell, and the hole's periodic images are removed by this study's own solution of Komsa and Pasquarello's model, with the layers' calculated optical permittivities. That leaves a lone hole at its nearest interface, with the thick layer on each side going on for ever, and with any layer of under 8.5 Å between them as it is. No layer has free carriers. The defect has the lowest form that a search found near its site, from starts that were built by rule or proposed by learned potentials. It's named as it was built, and its bonds show what it became. Only a few of the added and near atoms have a hole. Most near ones were picked for a bond to an added atom or for the largest change of their potential in our DFT code, so they aren't typical. Each charge has the spin that a search for lower electronic states found in our DFT code, and keeps it with the hole. Of the charges that stayed at the defect, those given are up to three that HSE06 has lowest as the Fermi level crosses the upper half of the gap of amorphous In₃GaZn₂O₈, with the one at its top, and the neutral one of a bare O vacancy. None under −4 was tried, and those over +4 only for some impurities and added protons. The defect's own images are removed by that model too, with static permittivities, and its cell is lined up with the clean stack at the far atoms. Each binding energy is calculated as a difference from the same line in a gas, and put on an absolute scale by the measured O 1s at 539.9 eV in H₂O (as given in Huang, J. Chem. Theory Comput., 20, 7990, 2024). A shift uses no measured value. The valence edge of amorphous In₃GaZn₂O₈ is its bulk's, at the layer's middle in the clean stack, in each functional's own bands, and a crystal's includes spin–orbit coupling. Its distance from this cell's last filled level is our DFT code's, with r²SCAN's for PBEsol. A measurement from the Fermi level is higher by that level's height over the edge. Against measurements, this study's HSE06 values (r²SCAN's at metals) were off on average by 0.32 eV (28.4%) in 55 shifts of atoms at interfaces or defects (with the right sign in 50 of the 51 of 0.3 eV or more), 0.33 eV (12.1%) in 16 shifts between layers (with the right sign in 16 of the 16 of 0.3 eV or more) and 0.42 eV (42% of a typical shift of 1 eV) in 38 lines counted from another element's or from a metal's Fermi level. Our marks are 25% with nine right signs in ten for each of the first two groups, and 0.5 eV for the third. By those, the first misses. Without GeO₂'s values, whose miss led us to change Ge's PAW file, the first group was 0.29 eV (26.6%) off, and the first misses. 49 more measured values have no calculated one. A measured peak's assignment to a bonding is itself often inferred, and some were measured on another shell, as Ga's and Ge's 3d. Of the shifts in the first two groups, O's 12 were 0.50 eV (32.1%) off. As a test of the frozen core, HSE06's shifts between gas molecules were set against all-electron ΔSCF in PySCF: O 1s was, on average over 15 shifts, 0.02 eV (1%) off. Each value is one atom's, in one small model, and atoms of one bonding differ by a few tenths of an eV in a glass. The core is frozen but for the hole."}], "members": [{"member": "25%: a vacancy of O, with H (built at O238), 4.2 Å into the amorphous InGa₃Zn₂O₈ from interface 2: O234, bonded to the added H, with bonds to two Ga and one H", "note": "With the defect in charge +3, the passivant has left the vacancy's neighbours, and bonds only to O234; H261 lies 3.7 Å from the site of O238, on which it was put; 23 bonds beyond the defect's own atoms have formed or broken, so the changes include a rearrangement of the stack."}, {"member": "75%: a vacancy of O, with H (built at O238), 1.1 Å into the amorphous In₃GaZn₂O₈ from interface 2: O207, bonded to the added H, with bonds to one H, one Hf, one In and one Zn", "note": "With the defect in charge +3, the passivant has left the vacancy's neighbours, and bonds only to O207; the vacancy has moved or spread from the site that is named; O207 lies 2.0 Å from its own site in the clean stack; H261 lies 1.8 Å from the site of O238, on which it was put; 25 bonds beyond the defect's own atoms have formed or broken, so the changes include a rearrangement of the stack."}]}, {"quantity": "the change that the defect makes in an atom's Zn 2p binding energy, in eV, with the defect in charge +3", "methods_and_checks": [{"for": ["25%: a vacancy of O, with H (built at O238), 4.2 Å into the amorphous InGa₃Zn₂O₈ from interface 2: Zn46, 4.7 Å from the defect's centre, with bonds to four O"], "about": "XPS binding energies by ΔSCF in VASP 6.6.1, with plane waves to 420 eV and PAW potentials, in the screened hybrid HSE06, the meta-GGA r²SCAN and the GGA PBEsol, each self-consistent. A binding energy is the total energy with one core electron taken from one atom, less the ground state's, with the atoms held. The valence electrons relax about the hole. The hole is spherical and has no spin, and the other core electrons are frozen, so there are no multiplets, spin–orbit splittings, satellites or widths. The structures were relaxed beforehand in our DFT code's HSE06. The runs have the one k-point (¼, ¼, ¼). The electron leaves the cell, and the hole's periodic images are removed by this study's own solution of Komsa and Pasquarello's model, with the layers' calculated optical permittivities. That leaves a lone hole at its nearest interface, with the thick layer on each side going on for ever, and with any layer of under 8.5 Å between them as it is. No layer has free carriers. The defect has the lowest form that a search found near its site, from starts that were built by rule or proposed by learned potentials. It's named as it was built, and its bonds show what it became. Only a few of the added and near atoms have a hole. Most near ones were picked for a bond to an added atom or for the largest change of their potential in our DFT code, so they aren't typical. Each charge has the spin that a search for lower electronic states found in our DFT code, and keeps it with the hole. Of the charges that stayed at the defect, those given are up to three that HSE06 has lowest as the Fermi level crosses the upper half of the gap of amorphous InGa₃Zn₂O₈, with the one at its top, and the neutral one of a bare O vacancy. None under −4 was tried, and those over +4 only for some impurities and added protons. The defect's own images are removed by that model too, with static permittivities, and its cell is lined up with the clean stack at the far atoms. Each binding energy is calculated as a difference from the same line in a gas, and put on an absolute scale by the measured Zn 2p₃/₂ at 1029.1 eV in Zn (as given in J. Chem. Phys., 68, 696, 1978). A shift uses no measured value. The valence edge of amorphous InGa₃Zn₂O₈ is its bulk's, at the layer's middle in the clean stack, in each functional's own bands, and a crystal's includes spin–orbit coupling. Its distance from this cell's last filled level is our DFT code's, with r²SCAN's for PBEsol. A measurement from the Fermi level is higher by that level's height over the edge. Against measurements, this study's HSE06 values (r²SCAN's at metals) were off on average by 0.32 eV (28.4%) in 55 shifts of atoms at interfaces or defects (with the right sign in 50 of the 51 of 0.3 eV or more), 0.33 eV (12.1%) in 16 shifts between layers (with the right sign in 16 of the 16 of 0.3 eV or more) and 0.42 eV (42% of a typical shift of 1 eV) in 38 lines counted from another element's or from a metal's Fermi level. Our marks are 25% with nine right signs in ten for each of the first two groups, and 0.5 eV for the third. By those, the first misses. Without GeO₂'s values, whose miss led us to change Ge's PAW file, the first group was 0.29 eV (26.6%) off, and the first misses. 49 more measured values have no calculated one. A measured peak's assignment to a bonding is itself often inferred, and some were measured on another shell, as Ga's and Ge's 3d. As a test of the frozen core, HSE06's shifts between gas molecules were set against all-electron ΔSCF in PySCF: Zn 2p was, on average over 2 shifts, 0.07 eV (5%) too small. Each value is one atom's, in one small model, and atoms of one bonding differ by a few tenths of an eV in a glass. The core is frozen but for the hole."}, {"for": ["75%: a vacancy of O, with H (built at O238), 1.1 Å into the amorphous In₃GaZn₂O₈ from interface 2: Zn46, 2.4 Å from the defect's centre, with bonds to five O"], "about": "XPS binding energies by ΔSCF in VASP 6.6.1, with plane waves to 420 eV and PAW potentials, in the screened hybrid HSE06, the meta-GGA r²SCAN and the GGA PBEsol, each self-consistent. A binding energy is the total energy with one core electron taken from one atom, less the ground state's, with the atoms held. The valence electrons relax about the hole. The hole is spherical and has no spin, and the other core electrons are frozen, so there are no multiplets, spin–orbit splittings, satellites or widths. The structures were relaxed beforehand in our DFT code's HSE06. The runs have the one k-point (¼, ¼, ¼). The electron leaves the cell, and the hole's periodic images are removed by this study's own solution of Komsa and Pasquarello's model, with the layers' calculated optical permittivities. That leaves a lone hole at its nearest interface, with the thick layer on each side going on for ever, and with any layer of under 8.5 Å between them as it is. No layer has free carriers. The defect has the lowest form that a search found near its site, from starts that were built by rule or proposed by learned potentials. It's named as it was built, and its bonds show what it became. Only a few of the added and near atoms have a hole. Most near ones were picked for a bond to an added atom or for the largest change of their potential in our DFT code, so they aren't typical. Each charge has the spin that a search for lower electronic states found in our DFT code, and keeps it with the hole. Of the charges that stayed at the defect, those given are up to three that HSE06 has lowest as the Fermi level crosses the upper half of the gap of amorphous In₃GaZn₂O₈, with the one at its top, and the neutral one of a bare O vacancy. None under −4 was tried, and those over +4 only for some impurities and added protons. The defect's own images are removed by that model too, with static permittivities, and its cell is lined up with the clean stack at the far atoms. Each binding energy is calculated as a difference from the same line in a gas, and put on an absolute scale by the measured Zn 2p₃/₂ at 1029.1 eV in Zn (as given in J. Chem. Phys., 68, 696, 1978). A shift uses no measured value. The valence edge of amorphous In₃GaZn₂O₈ is its bulk's, at the layer's middle in the clean stack, in each functional's own bands, and a crystal's includes spin–orbit coupling. Its distance from this cell's last filled level is our DFT code's, with r²SCAN's for PBEsol. A measurement from the Fermi level is higher by that level's height over the edge. Against measurements, this study's HSE06 values (r²SCAN's at metals) were off on average by 0.32 eV (28.4%) in 55 shifts of atoms at interfaces or defects (with the right sign in 50 of the 51 of 0.3 eV or more), 0.33 eV (12.1%) in 16 shifts between layers (with the right sign in 16 of the 16 of 0.3 eV or more) and 0.42 eV (42% of a typical shift of 1 eV) in 38 lines counted from another element's or from a metal's Fermi level. Our marks are 25% with nine right signs in ten for each of the first two groups, and 0.5 eV for the third. By those, the first misses. Without GeO₂'s values, whose miss led us to change Ge's PAW file, the first group was 0.29 eV (26.6%) off, and the first misses. 49 more measured values have no calculated one. A measured peak's assignment to a bonding is itself often inferred, and some were measured on another shell, as Ga's and Ge's 3d. As a test of the frozen core, HSE06's shifts between gas molecules were set against all-electron ΔSCF in PySCF: Zn 2p was, on average over 2 shifts, 0.07 eV (5%) too small. Each value is one atom's, in one small model, and atoms of one bonding differ by a few tenths of an eV in a glass. The core is frozen but for the hole."}], "members": [{"member": "25%: a vacancy of O, with H (built at O238), 4.2 Å into the amorphous InGa₃Zn₂O₈ from interface 2: Zn46, 4.7 Å from the defect's centre, with bonds to four O", "note": "With the defect in charge +3, the passivant has left the vacancy's neighbours, and bonds only to O234; H261 lies 3.7 Å from the site of O238, on which it was put; 23 bonds beyond the defect's own atoms have formed or broken, so the changes include a rearrangement of the stack."}, {"member": "75%: a vacancy of O, with H (built at O238), 1.1 Å into the amorphous In₃GaZn₂O₈ from interface 2: Zn46, 2.4 Å from the defect's centre, with bonds to five O", "note": "With the defect in charge +3, the passivant has left the vacancy's neighbours, and bonds only to O207; the vacancy has moved or spread from the site that is named; O207 lies 2.0 Å from its own site in the clean stack; H261 lies 1.8 Å from the site of O238, on which it was put; 25 bonds beyond the defect's own atoms have formed or broken, so the changes include a rearrangement of the stack.", "PBEsol": 0.5}]}]}